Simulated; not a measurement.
{"formula": "ScZrPt2Zn2", "space_group": "P-3m1", "property": "optical response and colour of a metal", "method": {"name": "r²SCAN", "program": "dft", "known_error": "In our tests on 21 metals, its reflectance near 633 nm missed the measured one by 4 percentage points in the median, but by 19 to 28 in copper, TiN and AuAl₂, and in an earlier test by 38 in VN."}, "notes": ["The spectrum is that of independent particles, without local fields or spin–orbit coupling. The free electrons' damping isn't calculated, but taken as 0.1 eV. The transitions between bands are smeared by 0.1 eV, and their lifetimes, which would smooth peaks and dips, are left out.", "A reflectance is a flat surface's at normal incidence, and the colour is that of its mirror reflection in daylight. They and ε are means over polarisations. The film is free-standing and has that mean ε, and the sunlight is AM1.5G. The sphere is far smaller than the wavelength, and a value for a range is a mean over photon energy. The dip is the lowest clear local minimum from 390 to 750 nm, and its place is only rough.", "The lowest plasmon is taken as the first energy at which ε₁ rises through zero with an ε₂ under 2, or under 5 if that zero is sharp. The strongest peak of energy loss can lie far higher. Over 8 eV ε₁ often grazes zero, so the plasmon can be many eV wide, and another zero could have counted. Its energy hasn't been tested against measurement."], "values": {"unscreened_plasma_energy_of_free_electrons_eV": 4.78, "least_unscreened_plasma_energy_over_polarisations_eV": 4.68, "polarisation_of_plasmon_and_onset": "none, as they are those of the mean ε", "lowest_plasmon_eV": 12.88, "interband_onset_eV": null, "reflectance_percent": {"450 nm": 51, "550 nm": 44, "633 nm": 48, "650 nm": 50}, "permittivity_at_633_nm": {"ε1": -0.81, "ε2": 13}, "dip_in_reflectance": {"wavelength_nm": 570, "reflectance_percent": 43}, "interband_ε2": {"0.5 eV": 88, "0.75 eV": 60, "1 eV": 36, "1.25 eV": 22, "1.5 eV": 16, "2 eV": 13, "3 eV": 13, "5 eV": 7.3}, "plasmonic_quality_−ε1/ε2_at_633_nm": 0.06, "colour_CIELAB": {"L*": 74, "a*": 0, "b*": -5, "C*": 5}, "sunlight_absorbed_by_an_opaque_piece_percent": 39, "daylight_through_a_10_nm_film_percent": 29, "width_of_hyperbolic_range_eV": 0.0, "absorption_of_a_small_sphere_in_water_um2_per_um3": {"400 to 700 nm": 17, "700 to 1350 nm": 6.2}, "mean_interband_ε2_from_800_to_2500_nm": 42}, "structure": {"cell": {"a": 4.396, "c": 6.065}, "sites": [["Sc", "1a", 0, 0, 0], ["Zr", "1b", 0, 0, 0.5], ["Pt", "2d", "1/3", "2/3", 0.2537], ["Zn", "2d", "1/3", "2/3", 0.7568]], "relaxed_in": "r²SCAN", "starting_structure": "a calculated one from the Alexandria database"}, "ground_state": {"method": "r²SCAN", "program": "dft", "energy_above_hull_meV_per_atom": 91, "magnetic_order": "none"}, "notes_on_the_results": {"notes": ["The free electrons' plasma energy is 4.78 eV (4.7 across c and 5.0 along c). The mean ε₁ first rises through zero at 2.01 eV, but with an ε₂ of 13 that is too damped to count as a plasmon. The lowest zero that is sharp, or has little loss, is the plasmon at 12.88 eV.", "Up to 8 eV, the mean ε₂ of the transitions between bands has local peaks of 20 at 2.5 eV and 8.4 at 5.2 eV. It is already over 1 at 0.3 eV, the lowest energy that is looked at, so no onset is given. A clear window, in which it stays under 1 just above the plasmon, is looked for only where the plasmon lies under 5 eV.", "At 633 nm, by axis, ε is −1.4 + 11i across c and 0.36 + 17i along c. Depending on the polarisation, it reflects 47% across c and 50% along c, a contrast of 4 points by the unrounded values.", "Between 0.5 and 5 eV, a small sphere of it in water absorbs with its most prominent peak at 1.98 eV, where its cross-section for each volume is 16 μm² per μm³ and ε is −1.0 + 11i for the polarisation that absorbs most. By 5 eV that cross-section has risen further, to 64. The sphere's plasmon needs ε₁ near −3.5 and a small ε₂.", "From 2.81 eV to 3.34 eV, ε₁ is negative for one polarisation and positive for another, and that is the widest of several such stretches. But to count as hyperbolic it has to be larger in size than ε₂ in both, and no such range is 0.05 eV wide. Within that stretch it comes nearest at 3.12 eV, where ε is 2.2 + 12i across c and −5.6 + 15i along c."]}, "run_times": {"this_property": ["r²SCAN single point with independent-particle optics (6 atoms, 700 k-points, 94 bands, k·p interpolation between the k-points): 58 s on 4 vCPUs (Intel Xeon)."]}}